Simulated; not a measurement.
{"material": "amorphous SiO₂/largely crystalline HfO₂ with an oxide layer of 75% Dy and 25% Tl", "family": "dipole layers between amorphous silica and largely crystalline hafnia", "design": {"dopant": "Tl", "codopant": "Dy", "share": 75}, "added_cations_1e14_per_cm2": {"Dy": 5.44, "Tl": 1.81}, "method": "Learned potentials made this structure. NEP89 quenched the two films, and PET-MAD relaxed them, and then, with every mass set to 25 u, melted the middle of the stack at 5000 K, held it at 3200 K for 4.5 ps, cooled it to 1400 K in 9 ps and then to 100 K, and relaxed it. r²SCAN in our DFT code at 500 eV (PAW, Γ point, dipole correction) then relaxed it for up to 12 steps, towards 0.12 eV/Å. Atoms tagged 0 stayed where the potentials put them, and those tagged 2 moved as one body. The undoped stacks' and crystalline oxides' values were calculated beforehand in our DFT code, with the same PAW files. A threshold shift is the vacuum step of a blank, which is the same stack with a layer of HfO₂, less this stack's. The learned potential is poor for open 4f shells, so it melted Y in place of Dy, and only the DFT relaxation tells the two apart. There Dy is trivalent, with its 4f electrons held in the core, so their levels are left out of the gap.", "check_against_measurements": "This method missed its check: for six elements, differences between mean shifts were 0.32 V off, where 0.25 was allowed and predicting no change gives 0.44. That supports a large change's direction, and not its size. The other quantities are unchecked. Measured with Dy alone, in other stacks: about −0.25 V from a 1 nm cap, of which an unknown share reached the interface (Van Elshocht et al., Journal of Vacuum Science and Technology B 27, 209, 2009). No measured shift was compared for Tl.", "limits": "There is no silicon channel, gate metal or fixed charge, and the layer was put at the interface by hand. The potentials have no explicit long-range electrostatics. PET-MAD's energies favour large dipoles more than r²SCAN's do, so it probably exaggerates differences between layers. The slab's free faces can set its gap. The melt's height is fixed by an assumed volume for each oxide, which the added thickness mostly repeats.", "note": "This is one small glass. Its step scatters from glass to glass by 0.6 to 1.2 V, depending on the layer, so only the mean of many is a prediction. A state's shares are as our DFT code divides it among the atoms, and another division would give other shares.", "caution": "Some of these results are doubtful; see the notes after them.", "zero_of_the_shifts": "The blank only adds HfO₂ to HfO₂, which should shift nothing, yet its vacuum step lies 0.26 ± 0.05 V from that of the stack with no layer, for an unknown cause. So the zero of these shifts is unsure by about that much, and those from the blank were mostly more negative than the measured ones.", "threshold_shift_of_all_cells_V": {"mean": -0.504, "standard_error": 0.078, "cells": 124, "mean_from_the_stack_with_no_layer": -0.222}, "r2SCAN": {"vacuum_step_hafnia_less_silica_eV": -0.87, "slab_gap_eV": 4.148, "highest_filled_state_shares": {"O": 0.95, "Si": 0.02, "Hf": 0.01, "Dy": 0.02, "Tl": 0.0}, "lowest_empty_state_shares": {"O": 0.4, "Si": 0.0, "Hf": 0.6, "Dy": 0.0, "Tl": 0.0}, "threshold_shift_V": -0.425, "largest_force_left_eV_per_angstrom": 0.109, "dopants": {"Dy": {"effective_coordination_number": 5.16, "oxygen_bond_angstrom": 2.254, "share_of_its_oxygens_on_Si": 0.64, "share_of_its_oxygens_on_Hf": 0.44}, "Tl": {"effective_coordination_number": 3.76, "oxygen_bond_angstrom": 2.746, "share_of_its_oxygens_on_Si": 0.4, "share_of_its_oxygens_on_Hf": 0.7}}, "Si_O_Si_bridges": 41, "oxygens_on_one_Si": 14, "O_O_bonds": 0}, "structure_from_the_learned_potentials": {"cell_angstrom": [10.5, 10.5, 29.0], "elements": "O O Si O O O O Si O O O Si O O O Si O Si Si O O O O O O O Si O Si Si O O O Si O O Si O Si O Si O O O O Si O O Si O Si O O O O Si O O Si O O Si Si O O Si Si O Si Si O O O O Hf O O O O O O O O O Hf Hf O Hf Hf O O Hf O Hf O O O Hf O Hf Hf O O O O O O Hf Hf O O O Hf Hf O O Hf O Hf O O Hf O O O Hf O O O O Hf Hf O Hf O O O Hf O O O O Hf Hf Dy O Dy O O O Dy O O Dy Tl O Dy O Dy Tl O O", "tags": "100010011000011001001011001001101010111110011001111100111000010011110011221211122212221211122112112121212221221112121211222212211112221121112121111111111111111111", "positions_angstrom": [[6.533, 9.371, 9.806], [10.329, 9.98, 5.373], [3.38, 1.358, 6.076], [6.757, 5.049, 8.27], [0.872, 9.356, 9.769], [6.169, 8.656, 5.573], [4.841, 9.188, 7.756], [3.944, 7.476, 10.801], [6.044, 5.536, 14.135], [3.032, 5.545, 5.148], [8.821, 7.913, 5.449], [7.364, 7.682, 6.117], [7.902, 3.769, 6.301], [7.926, 7.318, 10.378], [3.09, 1.92, 10.252], [0.332, 0.782, 6.192], [10.494, 8.426, 7.482], [4.129, 2.11, 9.067], [10.331, 9.633, 8.571], [9.469, 2.91, 8.298], [8.863, 4.277, 10.303], [4.723, 3.605, 8.898], [6.34, 4.7, 10.851], [5.264, 0.896, 9.398], [10.488, 4.592, 6.593], [1.016, 7.548, 5.183], [10.157, 3.608, 9.624], [3.54, 8.05, 5.811], [9.413, 3.357, 6.737], [5.285, 6.517, 15.3], [10.249, 2.33, 13.294], [0.295, 0.471, 7.795], [0.389, 2.718, 10.752], [10.304, 8.426, 5.851], [4.495, 6.224, 9.731], [1.853, 0.997, 5.756], [1.429, 9.053, 11.252], [8.158, 10.244, 12.718], [3.122, 1.25, 11.755], [7.508, 2.536, 11.947], [0.811, 3.059, 12.344], [9.912, 2.078, 5.869], [6.963, 6.157, 5.813], [8.555, 4.911, 15.354], [0.781, 4.664, 9.056], [3.625, 4.202, 5.914], [1.872, 6.428, 7.314], [2.337, 7.657, 11.229], [7.759, 8.38, 9.233], [4.021, 8.966, 10.072], [5.55, 4.957, 9.433], [2.33, 10.312, 11.774], [3.558, 1.579, 7.683], [3.666, 2.724, 5.225], [3.714, 6.414, 15.402], [5.083, 9.752, 9.198], [4.648, 0.997, 12.209], [4.324, 0.111, 5.609], [2.386, 6.914, 5.83], [5.187, 4.408, 6.282], [7.48, 7.823, 7.716], [9.365, 9.25, 13.311], [4.714, 9.126, 6.154], [2.556, 3.998, 7.138], [0.154, 9.048, 12.274], [7.774, 4.064, 11.463], [6.985, 4.65, 15.204], [2.272, 2.311, 12.629], [6.7, 4.818, 6.659], [1.29, 4.928, 7.55], [8.749, 7.755, 13.484], [8.837, 9.612, 9.138], [6.395, 5.666, 23.787], [1.145, 8.42, 22.027], [1.872, 6.864, 16.195], [1.137, 5.693, 21.836], [5.348, 0.546, 17.536], [5.376, 3.368, 17.785], [8.089, 0.872, 18.479], [4.649, 8.422, 22.015], [4.648, 0.447, 21.83], [6.396, 0.416, 23.783], [4.714, 8.594, 18.282], [2.893, 5.668, 23.781], [9.898, 9.54, 22.324], [8.144, 1.703, 23.42], [3.312, 1.783, 19.343], [8.144, 6.952, 23.417], [1.796, 5.597, 19.375], [2.766, 4.05, 20.266], [8.195, 5.045, 12.664], [4.645, 1.705, 23.414], [4.644, 3.171, 22.025], [4.636, 3.336, 19.636], [4.846, 5.517, 19.143], [9.895, 8.105, 23.852], [0.786, 0.47, 18.631], [7.957, 2.163, 20.001], [6.393, 8.108, 23.839], [4.872, 7.448, 19.863], [4.645, 6.957, 23.409], [0.257, 6.874, 19.263], [6.393, 2.857, 23.848], [7.953, 3.36, 18.185], [1.141, 3.168, 22.024], [9.892, 5.663, 23.787], [8.151, 8.417, 22.027], [9.756, 4.147, 17.072], [9.89, 4.287, 22.317], [9.892, 2.855, 23.845], [6.072, 9.351, 20.262], [8.512, 8.671, 17.61], [4.68, 0.095, 19.442], [2.892, 4.288, 22.317], [9.867, 2.54, 20.364], [2.898, 8.107, 23.838], [1.326, 8.804, 19.347], [9.898, 0.415, 23.796], [8.823, 7.566, 19.185], [2.946, 9.729, 20.192], [2.893, 2.856, 23.844], [2.898, 9.54, 22.313], [8.151, 0.441, 21.839], [4.646, 5.692, 21.832], [1.428, 8.467, 17.38], [1.143, 1.704, 23.416], [2.9, 0.416, 23.781], [9.931, 9.098, 20.123], [1.045, 7.477, 14.534], [6.624, 4.004, 20.238], [6.765, 5.11, 18.474], [6.395, 4.289, 22.319], [8.142, 3.164, 22.024], [1.142, 6.954, 23.416], [8.732, 5.73, 18.106], [6.9, 6.943, 19.446], [8.142, 5.692, 21.835], [1.209, 2.083, 19.672], [6.184, 5.554, 16.442], [2.783, 7.241, 19.918], [1.141, 0.445, 21.835], [9.832, 10.079, 14.661], [6.402, 9.54, 22.314], [6.784, 1.894, 17.134], [7.024, 6.894, 12.339], [5.919, 1.684, 19.907], [9.631, 0.086, 17.07], [2.538, 5.562, 17.632], [9.543, 2.273, 16.286], [0.748, 3.666, 18.448], [10.156, 5.885, 13.902], [6.761, 3.05, 15.29], [4.962, 7.435, 12.014], [8.586, 1.636, 14.255], [1.9, 9.888, 14.565], [5.895, 7.973, 15.239], [6.435, 9.178, 16.921], [0.523, 5.293, 15.973], [6.596, 0.665, 11.475], [3.076, 3.487, 16.255], [0.849, 4.626, 12.646], [7.494, 0.416, 15.919]]}, "structure_after_r2SCAN": {"cell_angstrom": [10.5, 10.5, 29.0], "elements": "O O Si O O O O Si O O O Si O O O Si O Si Si O O O O O O O Si O Si Si O O O Si O O Si O Si O Si O O O O Si O O Si O Si O O O O Si O O Si O O Si Si O O Si Si O Si Si O O O O Hf O O O O O O O O O Hf Hf O Hf Hf O O Hf O Hf O O O Hf O Hf Hf O O O O O O Hf Hf O O O Hf Hf O O Hf O Hf O O Hf O O O Hf O O O O Hf Hf O Hf O O O Hf O O O O Hf Hf Dy O Dy O O O Dy O O Dy Tl O Dy O Dy Tl O O", "tags": "100010011000011001001011001001101010111110011001111100111000010011110011221211122212221211122112112121212221221112121211222212211112221121112121111111111111111111", "positions_angstrom": [[6.549, 9.363, 9.781], [10.329, 9.98, 5.373], [3.38, 1.358, 6.076], [6.757, 5.049, 8.27], [0.92, 9.368, 9.717], [6.169, 8.656, 5.573], [4.841, 9.188, 7.756], [3.935, 7.433, 10.76], [5.904, 5.026, 13.884], [3.032, 5.545, 5.148], [8.821, 7.913, 5.449], [7.364, 7.682, 6.117], [7.902, 3.769, 6.301], [7.845, 7.264, 10.395], [3.125, 1.836, 10.245], [0.332, 0.782, 6.192], [10.494, 8.426, 7.482], [4.155, 2.094, 9.066], [10.331, 9.633, 8.571], [9.469, 2.91, 8.298], [8.894, 4.243, 10.299], [4.723, 3.605, 8.898], [6.338, 4.673, 10.82], [5.302, 0.888, 9.372], [10.488, 4.592, 6.593], [1.016, 7.548, 5.183], [10.182, 3.577, 9.616], [3.54, 8.05, 5.811], [9.413, 3.357, 6.737], [5.195, 6.05, 15.026], [10.239, 2.156, 13.179], [0.295, 0.471, 7.795], [0.414, 2.606, 10.668], [10.304, 8.426, 5.851], [4.507, 6.221, 9.673], [1.853, 0.997, 5.756], [1.43, 8.977, 11.191], [8.167, 10.077, 12.63], [3.136, 1.141, 11.742], [7.496, 2.471, 11.856], [0.808, 2.91, 12.272], [9.912, 2.078, 5.869], [6.963, 6.157, 5.813], [8.436, 4.419, 15.154], [0.792, 4.65, 9.056], [3.625, 4.202, 5.914], [1.872, 6.428, 7.314], [2.322, 7.584, 11.115], [7.755, 8.336, 9.251], [4.062, 8.951, 10.091], [5.551, 4.953, 9.418], [2.313, 10.223, 11.764], [3.558, 1.579, 7.683], [3.666, 2.724, 5.225], [3.629, 6.014, 15.182], [5.096, 9.745, 9.196], [4.655, 0.872, 12.194], [4.324, 0.111, 5.609], [2.386, 6.914, 5.83], [5.187, 4.408, 6.282], [7.48, 7.823, 7.716], [9.367, 9.066, 13.206], [4.714, 9.126, 6.154], [2.556, 3.998, 7.138], [0.136, 8.887, 12.167], [7.759, 4.003, 11.404], [6.864, 4.179, 14.97], [2.279, 2.211, 12.596], [6.7, 4.818, 6.659], [1.29, 4.928, 7.55], [8.738, 7.593, 13.428], [8.859, 9.548, 9.179], [6.26, 5.167, 23.51], [1.01, 7.921, 21.749], [1.79, 6.483, 16.025], [1.001, 5.193, 21.558], [5.201, 0.03, 17.227], [5.22, 2.905, 17.5], [7.955, 0.409, 18.232], [4.513, 7.922, 21.737], [4.512, -0.053, 21.552], [6.26, -0.084, 23.505], [4.594, 8.087, 17.961], [2.757, 5.168, 23.503], [9.762, 9.04, 22.046], [8.008, 1.204, 23.142], [3.177, 1.296, 19.063], [8.008, 6.452, 23.139], [1.637, 5.12, 19.124], [2.623, 3.557, 19.992], [8.162, 4.982, 12.603], [4.51, 1.205, 23.136], [4.508, 2.671, 21.747], [4.49, 2.855, 19.35], [4.711, 5.036, 18.885], [9.759, 7.605, 23.574], [0.655, 0.035, 18.448], [7.821, 1.714, 19.732], [6.257, 7.608, 23.561], [4.714, 6.979, 19.576], [4.509, 6.457, 23.131], [0.124, 6.429, 18.986], [6.257, 2.358, 23.57], [7.809, 2.905, 17.899], [1.005, 2.668, 21.746], [9.756, 5.163, 23.51], [8.015, 7.917, 21.749], [9.631, 3.738, 16.882], [9.755, 3.787, 22.039], [9.756, 2.356, 23.567], [5.92, 8.874, 19.972], [8.389, 8.205, 17.366], [4.536, -0.387, 19.138], [2.756, 3.789, 22.039], [9.727, 2.139, 20.095], [2.763, 7.607, 23.56], [1.186, 8.338, 19.137], [9.763, -0.085, 23.518], [8.67, 7.112, 18.949], [2.843, 9.229, 19.924], [2.757, 2.357, 23.566], [2.762, 9.04, 22.035], [8.015, -0.058, 21.561], [4.51, 5.192, 21.554], [1.317, 8.096, 17.17], [1.008, 1.204, 23.138], [2.764, -0.084, 23.503], [9.776, 8.64, 19.874], [1.01, 7.179, 14.387], [6.486, 3.511, 19.964], [6.618, 4.653, 18.233], [6.259, 3.789, 22.041], [8.006, 2.664, 21.746], [1.006, 6.454, 23.138], [8.596, 5.266, 17.922], [6.748, 6.492, 19.172], [8.007, 5.192, 21.557], [1.09, 1.655, 19.451], [6.081, 5.112, 16.192], [2.639, 6.763, 19.666], [1.005, -0.054, 21.557], [9.871, 9.862, 14.553], [6.266, 9.04, 22.036], [6.618, 1.406, 16.908], [6.948, 6.808, 12.366], [5.787, 1.201, 19.575], [9.535, -0.367, 16.887], [2.441, 5.128, 17.404], [9.537, 1.844, 16.151], [0.618, 3.268, 18.239], [10.048, 5.64, 13.802], [6.66, 2.58, 15.066], [4.892, 7.344, 12.014], [8.616, 1.376, 14.179], [1.961, 9.528, 14.553], [5.91, 7.466, 14.882], [6.345, 8.702, 16.628], [0.371, 4.984, 15.819], [6.613, 0.59, 11.455], [2.966, 3.16, 15.9], [0.823, 4.477, 12.56], [7.414, -0.018, 15.693]]}, "notes_on_the_results": {"known_limit": "Where our DFT code holds a lanthanide's 4f shell in the core, it uses pslibrary's PAW files with an added f projector. That projector was set by agreement with VASP, so a repeat in VASP isn't wholly independent. "}, "run_times": ["melt and quench of 2 cells with the learned potential PET-MAD, 64 runs (162 atoms): 2,609 to 7,715 s each on 4 vCPUs (AMD EPYC, Intel Xeon).", "r²SCAN relaxation in our DFT code, 124 runs (162 atoms): 99 to 851 s each on 16 vCPUs (AMD EPYC, Intel Xeon).", "HSE06 single point in our DFT code, 4 runs (162 atoms): 441 to 795 s each on 16 vCPUs (AMD EPYC, Intel Xeon)."]}